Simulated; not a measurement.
{"formula": "Ce2AuS4", "space_group": "C2/m", "property": "band gap", "method": {"name": "HSE06, without phonons or spin–orbit coupling", "program": "dft", "known_error": "We have no test on such magnets, and in our tests on 44 magnetic insulators of 3d metals HSE06 missed the measured gap by 0.7 eV on average."}, "notes": ["Whether the gap is direct is judged in the zone of the magnetic cell, which is twice as large as the crystal's primitive cell and folds its bands.", "HSE06 with spin–orbit coupling isn't set up here for magnets.", "Spin–orbit coupling, which is left out, splits a partly filled f shell, and may change this gap markedly.", "The remaining notes are on the crystal's structure and ground state.", "r²SCAN leaves the 4f electron of trivalent Ce at the Fermi level, which can make an insulator a metal. A partly filled 4f shell has several states in r²SCAN, and a calculation can end in one that is up to 0.1 eV per atom above the lowest.", "r²SCAN+rVV10 can give a metal moments that are too large, or that the real one lacks, and can choose the wrong order."], "values": {"band_gap_eV": 1.08, "gap_type": "direct", "least_direct_gap_eV": 1.08, "band_gap_with_spin_orbit_eV": null, "sizes_of_the_largest_moments_within_atomic_spheres_μB": {"Ce": 0.97}}, "structure": {"cell": {"a": 16.086, "b": 4.332, "c": 11.942, "beta": 121.71}, "sites": [["Ce", "4i", 0.1141, 0, 0.4365], ["Ce", "4i", 0.3193, 0, 0.1947], ["Au", "4i", 0.4029, 0, 0.8595], ["S", "4i", 0.0859, 0, 0.648], ["S", "4i", 0.2715, 0, 0.3974], ["S", "4i", 0.3078, 0, 0.9496], ["S", "4i", 0.4772, 0, 0.7403]], "relaxed_in": "r²SCAN+rVV10", "starting_structure": "a calculated one from the Alexandria database"}, "ground_state": {"method": "r²SCAN+rVV10", "program": "dft", "energy_above_hull_meV_per_atom": 59, "band_gap_eV": 0.0, "band_gap_with_spin_orbit_eV": 0.0, "magnetic_order": "antiferromagnetic"}, "notes_on_the_results": {"notes": ["The structure was relaxed as a metal's, since r²SCAN+rVV10 leaves it no gap."]}, "run_times": {"this_property": ["HSE06 single point with band energies, 3 runs (28 atoms, 18 k-points, spin-polarised): from 88 min (bands at 15 k-points) to 2.0 h (bands at 10 k-points) on 32 vCPUs (Intel Xeon), summing to 5.3 h."]}}